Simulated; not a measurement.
{"formula": "Ca4CrCo2C5", "space_group": "C2/m", "property": "altermagnetism and spin splitting", "method": {"name": "r²SCAN", "program": "dft", "known_error": "Its classing of a given order agreed with a second analysis for all 137 antiferromagnets in our tests, so it is as sure as the calculated order and structure."}, "notes": ["These values belong to the calculated collinear order, which may well not be the real one, and another order would have others.", "The remaining notes are on the crystal's structure and ground state.", "r²SCAN puts the magnetic metals Cr, Fe and Co too low in energy beside many of their compounds, so one that has been made can seem unstable, most of all where that element is among its competing phases.", "r²SCAN can give a metal moments that are too large, or that the real one lacks, and can choose the wrong order."], "caution": "The crystal's structure or ground state is in some doubt; see the notes after the results.", "structure": {"cell": {"a": 11.077, "b": 3.885, "c": 9.767, "beta": 112.49}, "sites": [["Ca", "4i", 0.1017, 0, 0.3984], ["Ca", "4i", 0.2482, 0, 0.8322], ["Cr", "2a", 0, 0, 0], ["Co", "4i", 0.4592, 0, 0.1619], ["C", "2b", 0, 0.5, 0], ["C", "4i", 0.3271, 0, 0.3884], ["C", "4i", 0.3979, 0, 0.3087]], "relaxed_in": "r²SCAN", "starting_structure": "a calculated one, made by putting other elements into a structure from the Materials Project or the Crystallography Open Database and relaxing it with the learned potential PET-OMat"}, "values": {"is_altermagnet": false, "largest_spin_moment_within_a_sphere_μB": 2.53}, "ground_state": {"method": "r²SCAN", "program": "dft", "energy_above_hull_meV_per_atom": 108, "magnetic_order": "antiferromagnetic", "kind_of_order_is_decided_in_this_method": false}, "notes_on_the_results": {"notes": ["In the calculated order, spins are parallel out to 8.04 Å, and opposed in all of the Cr–Cr pairs at 9.41 Å and in all at 9.77 Å. The real crystal's pattern can be another.", "It isn't an altermagnet, since a translation takes one spin's atoms to the other's, which makes the two spins' bands the same at every k-point. None of the orders that were searched is one.", "The remaining notes are on the crystal's structure and ground state.", "The magnetic order is undecided, since the lowest states are too close to rank with confidence."]}}